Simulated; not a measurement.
{"title": "SiCl₃* → SiCl₂* + Cl*, at neighbouring atoms of two dimers in one row (Si–SiCl₃ and Si–Cl) on Si(001)-2×1", "sort": "decomposition of an adsorbed fragment", "process": "epitaxy on Si from the vapour, or its doping, pretreatment or contamination", "equation": "SiCl₃* → SiCl₂* + Cl*", "surface": "Si(001)-2×1: rows of dimers, eight to a cell. It is clean but for the reacting site. The site is neighbouring atoms of two dimers in one row (Si and Si), of which the first bears SiCl₃ and the second Cl. In the equation, * marks a group on the surface.", "series": [{"series": "decomposition of an adsorbed fragment, as the site changes (reaction: SiCl₃* → SiCl₂* + Cl*; crystal: Si; face: (001)-2×1; cover of the other sites: none; other atom's group: Cl)", "what_changes": "the site", "here": "at neighbouring atoms of two dimers in one row (Si–SiCl₃ and Si–Cl)"}, {"series": "decomposition of an adsorbed fragment, as the reaction changes (crystal: Si; face: (001)-2×1; cover of the other sites: none; site: neighbouring atoms of two dimers in one row; other atom's group: Cl)", "what_changes": "the reaction", "here": "SiCl₃* → SiCl₂* + Cl*, at neighbouring atoms of two dimers in one row (Si–SiCl₃ and Si–Cl)"}, {"series": "decomposition of an adsorbed fragment, as the crystal changes (reaction: SiCl₃* → SiCl₂* + Cl*; face: (001)-2×1; cover of the other sites: none; site: neighbouring atoms of two dimers in one row; other atom's group: Cl)", "what_changes": "the crystal", "here": "Si, at neighbouring atoms of two dimers in one row (Si–SiCl₃ and Si–Cl)"}], "method": {"slab": "The slab has 7 atomic layers, and was built at the bulk's r²SCAN+rVV10 lattice constants. Its lowest two layers are held, as is the underside's ending of H. The top's reconstruction and cover were chosen, and weren't tested against others. For this record DFT relaxed all but the 64 held atoms of the slab's 149 (Si₁₁₃H₃₂Cl₄), in a periodic cell of 15.37 by 15.37 Å at 90° (2.36 nm²) that is 25 Å high. Any DFT that went into making the slab beforehand, as for its lattice constants, was done in our DFT code, another plane-wave PAW code.", "dft": "Plane-wave PAW DFT in VASP 6.6.1, with a cutoff of 500 eV, the single k-point (0.25, 0.25), Gaussian smearing of 0.02 eV and a dipole correction. The PAW datasets are VASP's Cl_h, H_GW and Si, whose projectors are applied in real space on slabs. Structures were converged on r²SCAN+rVV10's own forces, to 0.03 eV/Å unless a doubt says otherwise, by our optimiser, in which a learned potential only chooses the next point, or for some of this step's minima by a preconditioned L-BFGS on DFT's forces alone. Each energy is then a single point from a fresh start, with its total moment held at a whole number. Where a closed shell on a slab had orbitals that polarise easily, or a narrow gap, a start with opposed moments was tried too, and a triplet if that won, if the gap was narrow or, in r²SCAN+rVV10, if one atom had filled and empty levels close together. A molecule with a small gap was tried at other total moments. Other methods began from r²SCAN+rVV10's moments, and on a slab kept an open shell's total. The lowest state is given, and that search can miss a lower one. The values in HSE06-D3(BJ), rev-vdW-DF2 and RPBE are such single points on r²SCAN+rVV10's structures, and not those methods' own minima or saddles. RPBE has no dispersion term, so can put a state that dispersion binds, as it does a large adsorbed molecule, far too high. Short launches in RPBE start each run, seed its spins, and print the charges of r²SCAN+rVV10's orbitals, which they then hold still. Their energies and forces, of which VASP can warn, aren't used.", "search": "Paths were searched with the potential PET-MAD (PET-MAD-S 1.6, learned from r²SCAN without spin), with D3(BJ) added. From 13 choices of reacting atoms it relaxed 112 poses with the bonds half made, tried to climb from 22 of them to saddles, and drove the bonds from 26 other starts, and found 14 paths, repeats included. The choices were of these sorts: the group's Cl moves to a surface Si atom that is bonded to its site, and its Si atom bonds to a surface Si atom that is bonded to its site; the group's Cl moves to a surface Si atom that is bonded to its site, and its Si atom bonds to a surface Si atom that is two bonds from its site; the group's Cl moves to a surface Si atom that is bonded to its site, and its Si atom bonds to a surface Si atom that is three or more bonds from its site; the group's Cl moves to a surface Si atom that is two bonds from its site, and its Si atom bonds to a surface Si atom that is bonded to its site; the group's Cl moves to a surface Si atom that is two bonds from its site, and its Si atom bonds to a surface Si atom that is three or more bonds from its site; the group's Cl moves to a surface Si atom that is three or more bonds from its site, and its Si atom bonds to a surface Si atom that is bonded to its site; the group's Cl moves to a surface Si atom that is three or more bonds from its site, and its Si atom bonds to a surface Si atom that is two bonds from its site; the group's Cl moves to a surface Si atom that is three or more bonds from its site, and its Si atom bonds to a surface Si atom that is three or more bonds from its site. 3 of the lowest paths were then tried in DFT. A path, or another reaction altogether, may exist.", "zero_point_terms": "They are harmonic, from the vibrations of 12 atoms at and around the reacting bonds, with all the others held. Each is for r²SCAN+rVV10's own states, and needn't suit a method whose value is between others. DFT's are from central differences of 0.03 Å, which soften the turning of an X–H, so that a free H₂'s or HF's reads up to about 200i cm⁻¹. "}, "known_errors": ["This sort of step missed our check against measurements. Against a barrier that we estimated from the measured lifetime of SiH₃ on Si(001) and an assumed prefactor, with zero-point terms added and the lowest of our mechanisms, r²SCAN+rVV10 was 0.34 eV too low (36% of its size). On the same structures the error was 0.34 eV (37%) in HSE06-D3(BJ), 0.53 eV (56%) in rev-vdW-DF2, 0.40 eV (43%) in RPBE. These checks, and any counts of repeated searches, are from calculations in our DFT code, another code. On our DFT code's structures for 81 cases, VASP's barriers and energies differed from that code's by a mean 0.016 eV in r²SCAN+rVV10 (1.4% of their mean size), by 0.009 eV or less in HSE06-D3(BJ) and RPBE (under 1%), and by 0.031 eV in rev-vdW-DF2 (3%). In the 38 quickest of 64 cases that were repeated whole, r²SCAN+rVV10's values differed by a median 0.013 eV (1%). But three of those searches ended with another path or site, and had values up to fourfold, or 1.5 eV, apart.", "In 94 random steps of this kind, a second search with two to four times the tries found a path more than 0.1 eV lower, or one with no barrier, in 6, where barriers averaged 1.0 eV. Six slower ones hadn't ended, and neither search can find a mechanism that wasn't among its routes.", "In our DFT code, a finer k-mesh moved barriers and reaction energies by under 0.01 eV on average (under 1%), and by 0.17 eV at most.", "Energies are electronic ones, extrapolated to no smearing, with no zero-point, thermal or entropy terms and no spin–orbit coupling. They hold for this slab and coverage, and the slab's size wasn't varied for this case."], "reacting_bonds": {"where_the_product's_search_began": "the group's Cl moves to a surface Si atom that is bonded to its site, and its Si atom bonds to a surface Si atom that is two bonds from its site", "bonds_to_form": ["Cl148–Si12", "Si146–Si7"], "bonds_to_break": ["Si146–Cl148"]}, "outcome": "No path for this step was found, so the barrier is unknown. One search ended thus: “The search hadn't ended after 157 DFT calculations.” The product is the lowest that a separate search with the potential found, relaxed by DFT.", "values": [{"quantity": "barrier", "definition": "No path was found.", "eV": null}, {"quantity": "reaction energy", "definition": "The energy of the surface after the step less that of the surface before the step. It's negative where the step releases energy. The surface after is the lowest of 2 relaxed forms.", "eV": {"r²SCAN+rVV10": -0.78, "HSE06-D3(BJ)": -0.74, "rev-vdW-DF2": -0.68, "RPBE": -0.69}, "agreement": "The slab's 3 methods with dispersion agree on the sign, and span 0.10 eV, or 13% of r²SCAN+rVV10's value. RPBE, without dispersion, has the same sign as r²SCAN+rVV10.", "zero_point_term_to_add_eV": {"r²SCAN+rVV10": 0.01}}], "notes": ["HSE06-D3(BJ)'s exact exchange is on VASP's coarser grid (PRECFOCK = Fast). "], "states": {"about": "All of these are r²SCAN+rVV10's, unless a key names another method. An atom's number is its place in the cell, and a bonded neighbour is any atom within about 1.3 times the sum of the covalent radii, which at a saddle can be a mere contact. Energies count from the surface before the step, with any arriving gas far away. An atom's moment is that within its Voronoi cell. A slab's gap and edges are those of the whole thin slab at its k-points, surface states and underside included, so they aren't the material's own. Those points omit Γ, so they can overstate even the slab's gap, and serve only to compare states. The dipole is the whole cell's, and is positive where its positive end is on top. Bader's charges are left out where their basins were doubtful, and on a slab with covalent bonds between like atoms, where their signs can mislead. Hirshfeld's are on another scale, and are usually several times smaller. ", "in_order": [{"state": "the surface before the step", "is": "a minimum", "energy_eV": 0.0, "lengths_Å": {"Cl148–Si12": 4.39, "Si146–Si7": 4.56, "Si146–Cl148": 2.04}, "bonded_neighbours_Å": {"Si7": "Si19 2.33, Si8 2.33, Si23 2.33", "Si12": "Si28 2.34, Si24 2.34, Si11 2.39", "Si146": "Cl148 2.04, Cl149 2.06, Cl147 2.06, Si11 2.33", "Cl148": "Si146 2.04"}, "hirshfeld_charges_e": {"Si7": 0.1, "Si12": 0.02, "Si146": 0.26, "Cl148": -0.09}, "moments_muB": {"cell": 0.0, "Si12": 0.63, "Si16": -0.62}, "gap_eV": {"r²SCAN+rVV10": 0.61, "HSE06-D3(BJ)": 0.97}, "band_edges_from_the_vacuum_eV": {"r²SCAN+rVV10": {"highest_filled": -5.42, "lowest_empty": -4.81}, "HSE06-D3(BJ)": {"highest_filled": -5.58, "lowest_empty": -4.61}}, "dipole_e_Å": -0.45}, {"state": "the surface after the step", "is": "a minimum", "energy_eV": -0.78, "lengths_Å": {"Cl148–Si12": 2.07, "Si146–Si7": 2.41, "Si146–Cl148": 4.23}, "bonded_neighbours_Å": {"Si7": "Si23 2.35, Si8 2.39, Si146 2.41, Si19 2.42", "Si12": "Cl148 2.07, Si24 2.34, Si28 2.35, Si11 2.41", "Si146": "Cl149 2.05, Cl147 2.07, Si11 2.40, Si7 2.41", "Cl148": "Si12 2.07"}, "hirshfeld_charges_e": {"Si7": 0.0, "Si12": 0.09, "Si146": 0.19, "Cl148": -0.11}, "moments_muB": {"cell": 0.0, "Si16": -0.65, "Si8": 0.64}, "gap_eV": {"r²SCAN+rVV10": 0.65, "HSE06-D3(BJ)": 1.01}, "band_edges_from_the_vacuum_eV": {"r²SCAN+rVV10": {"highest_filled": -5.5, "lowest_empty": -4.84}, "HSE06-D3(BJ)": {"highest_filled": -5.67, "lowest_empty": -4.66}}, "dipole_e_Å": -0.52}]}, "structures": {"about": "Positions in Å of the reacting groups and the atoms that hold them, with the vacuum along +z. The slab is periodic in its plane, so two bonded atoms may be printed a cell apart. The minima and saddles are r²SCAN+rVV10's.", "the surface before the step": "Si7 8.70 3.81 14.55; Si8 10.93 3.86 15.24; Si11 8.43 7.68 14.94; Si12 10.82 7.66 14.91; Si19 7.78 1.81 13.82; Si23 7.79 5.78 13.70; Si24 11.42 5.68 13.79; Si28 11.45 9.61 13.78; Si146 7.43 7.43 17.02; Cl147 7.21 5.43 17.47; Cl148 8.46 8.28 18.56; Cl149 5.54 8.24 16.97", "the surface after the step": "Si7 8.38 4.03 14.98; Si8 10.76 3.92 14.91; Si11 8.43 7.51 14.97; Si12 10.83 7.65 14.92; Si19 7.77 1.94 13.92; Si23 7.85 5.78 13.49; Si24 11.47 5.77 13.68; Si28 11.43 9.61 13.76; Si146 7.83 5.79 16.54; Cl147 5.78 5.87 16.82; Cl148 11.64 7.61 16.83; Cl149 8.70 5.75 18.40"}, "run_times": ["relaxations with the learned potential PET-MAD and D3(BJ) (149 atoms): 103 s on 8 vCPUs (AMD EPYC).", "r²SCAN+rVV10 relaxation in VASP, with the learned potential PET-MAD choosing the steps, 10 runs (149 atoms): 859 to 7,816 s each on 32 vCPUs (AMD EPYC, Intel Xeon).", "r²SCAN+rVV10 single point in VASP, after a rough start in RPBE, 14 runs (149 atoms): 1,479 to 4,856 s each on 32 vCPUs (AMD EPYC, Intel Xeon).", "search for the step's paths with the learned potential PET-MAD and D3(BJ) (149 atoms): 11,518 s on 16 vCPUs (AMD EPYC).", "r²SCAN+rVV10 search for saddles and their ends in VASP, with the learned potential PET-MAD choosing the steps (149 atoms): 86,469 s on 32 vCPUs (Intel Xeon).", "search for the lowest product with the learned potential PET-MAD and D3(BJ) (149 atoms): 531 s on 16 vCPUs (AMD EPYC).", "rev-vdW-DF2 single point in VASP, after a rough start in RPBE, 2 runs (149 atoms): 846 to 868 s each on 16 vCPUs (AMD EPYC).", "RPBE single point in VASP, after a rough start in RPBE, 2 runs (149 atoms): 635 to 675 s each on 16 vCPUs (AMD EPYC).", "HSE06-D3(BJ) single point in VASP, after a rough start in RPBE, 2 runs (149 atoms): 3,138 to 3,807 s each on 32 vCPUs (AMD EPYC).", "r²SCAN+rVV10 force constants by finite differences in VASP, 2 runs (149 atoms): 19,014 to 22,446 s each on 32 vCPUs (AMD EPYC).", "r²SCAN+rVV10 relaxation in VASP, by a preconditioned L-BFGS, 4 runs (149 atoms): 1,702 to 4,698 s each on 32 vCPUs (AMD EPYC, Intel Xeon)."]}